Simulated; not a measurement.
{"formula": "CsLi2Cl3", "space_group": "Pbcn", "property": "Seebeck coefficient against doping and temperature", "of": {"carriers": "electrons"}, "method": {"name": "Boltzmann equation at a constant relaxation time, on HSE06's bands with spin–orbit coupling, as our own script fitted them to its levels and r²SCAN's", "program": "The DFT code and BoltzTraP2 26.3.1", "known_error": "In our only tests with gaps over 1 eV in r²SCAN, on three oxides and TiCoSb, whose gaps reach 2.2 eV, it fell short of all 14 measured coefficients, typically by a third. Our checks add no k-points between the lines that a note describes, so a value can occasionally be off by several times what they show, above all where many bands cross near an edge, as in a supercell."}, "notes": ["Each mass is that of one parabolic band with as many electrons and the same conductivity or Seebeck coefficient.", "The values without an axis are for grains of all orientations side by side.", "While one sign of carrier conducts, the coefficient depends on how the relaxation time changes with energy, and not on its length. The second set of values has scattering in proportion to the density of states, which in doped crystals missed measurements by more, nearly always falling short, and sometimes had the wrong sign.", "Doping only moves the Fermi level in the static crystal's bands, which is crude at 10²¹ per cm³. Phonon drag and polarons are left out, and whether the crystal can be so doped or so heated isn't calculated.", "The remaining notes are on the crystal's structure and ground state.", "The gap of a halide in r²SCAN+rVV10 is typically 25 to 35% too narrow, by our tests."], "caution": "Some of these results are doubtful; see the notes after them.", "structure": {"cell": {"a": 12.282, "b": 7.302, "c": 6.75}, "sites": [["Cs", "4c", 0, 0.1893, 0.25], ["Li", "8d", 0.1864, 0.3526, 0.7378], ["Cl", "4c", 0, 0.6786, 0.25], ["Cl", "8d", 0.2436, 0.0992, 0.5557]], "relaxed_in": "r²SCAN+rVV10", "starting_structure": "a calculated one from the Materials Project"}, "values": {"net_doping_per_cm3": [1e+18, 1e+19, 1e+20, 1e+21], "seebeck_coefficient_microvolt_per_K": {"300 K": [-380, -192, -58, null], "600 K": [-470, -275, -107, null], "900 K": [-525, -328, -150, null]}, "seebeck_coefficient_with_scattering_by_density_of_states_microvolt_per_K": {"300 K": [-335, -151, -36, null], "600 K": [-422, -230, -71, null], "900 K": [-474, -279, -106, null]}, "seebeck_coefficient_by_axis_microvolt_per_K": {"a": {"300 K": [-380, -192, -59, null], "600 K": [-471, -276, -107, null], "900 K": [-525, -329, -150, null]}, "b": {"300 K": [-380, -192, -58, null], "600 K": [-470, -276, -107, null], "900 K": [-524, -328, -149, null]}, "c": {"300 K": [-380, -191, -56, null], "600 K": [-469, -275, -107, null], "900 K": [-524, -328, -150, null]}}, "conductivity_over_relaxation_time_1e18_per_ohm_m_s": {"300 K": [0.067, 0.66, 6.3, null], "600 K": [0.065, 0.65, 6.2, null], "900 K": [0.063, 0.63, 6.0, null]}, "conductivity_over_relaxation_time_by_axis_1e18_per_ohm_m_s": {"a": {"300 K": [0.067, 0.67, 6.4, null], "600 K": [0.065, 0.65, 6.3, null], "900 K": [0.064, 0.63, 6.1, null]}, "b": {"300 K": [0.069, 0.68, 6.5, null], "600 K": [0.067, 0.66, 6.4, null], "900 K": [0.065, 0.65, 6.2, null]}, "c": {"300 K": [0.065, 0.64, 6.1, null], "600 K": [0.063, 0.62, 5.9, null], "900 K": [0.061, 0.6, 5.8, null]}}, "fermi_level_above_the_conduction_band_bottom_eV": {"300 K": [-0.05, 0.02, 0.18, null], "600 K": [-0.15, -0.03, 0.17, null], "900 K": [-0.28, -0.09, 0.15, null]}, "conductivity_mass_in_electron_masses": {"300 K": [0.42, 0.42, 0.44, null], "600 K": [0.43, 0.44, 0.46, null], "900 K": [0.45, 0.45, 0.47, null]}, "seebeck_mass_in_electron_masses": {"300 K": [0.41, 0.41, 0.42, null], "600 K": [0.42, 0.42, 0.42, null], "900 K": [0.42, 0.43, 0.44, null]}, "highest_power_factor_over_relaxation_time_1e10_W_per_m_K2_s": {"300 K": 2.7, "600 K": 7.6, "900 K": 15}, "doping_at_that_power_factor_per_cm3": {"300 K": 2e+19, "600 K": 4e+20, "900 K": 4e+20}, "seebeck_coefficient_at_that_power_factor_microvolt_per_K": {"300 K": -130, "600 K": -55, "900 K": -83}, "with_a_coefficient_of_at_least_100_microvolt_per_K": {"highest_power_factor_over_relaxation_time_1e10_W_per_m_K2_s": {"600 K": 7.3, "900 K": 14}, "doping_at_that_power_factor_per_cm3": {"600 K": 6e+19, "900 K": 2e+20}, "seebeck_coefficient_at_that_power_factor_microvolt_per_K": {"600 K": -136, "900 K": -101}}, "gap_of_these_bands_eV": 6.88}, "ground_state": {"method": "r²SCAN+rVV10", "program": "dft", "energy_above_hull_meV_per_atom": 1, "magnetic_order": "none"}, "notes_on_the_results": {"notes": ["The bands are r²SCAN's, corrected by a fit to HSE06's own levels at 35 k-points. Near the edges the fit misses a point that is left out of it by about 3 meV, on average.", "The bands have a gap of 6.88 eV, against a gap of 6.29 eV in r²SCAN with spin–orbit coupling.", "The sums count the calculated bands' states within 1.2 eV of the band edges, with BoltzTraP2's limit on the Fermi function's argument (fd._FD_XMAX) set to 60. For the second set, our script finds the mean squared velocity at each energy in bins of 0.005 meV, on up to eight randomly shifted k-meshes.", "BoltzTraP2 interpolated the bands from 369 k-points that symmetry leaves distinct, and misses further points near the edges by about 1 meV. The crystal's lattice planes lie up to 12.3 Å apart, so each k-point near a band edge was put on a line of 16 across the zone, at right angles to those planes. As a check, the sums were repeated with lines of half as many, and with a Fourier series that is smoother from one line to the next, each time with other random shifts. That changes the given tables of Seebeck coefficients and conductivities by 2% or less, with a coefficient's size taken as at least 86 μV/K and at most 500.", "A null Seebeck coefficient at one doping is where the Fermi level would lie over 0.5 eV beyond the gap, which wasn't calculated.", "The highest power factor is sought among the dopings of 10¹⁷ to 10²¹ per cm³ that give the coefficient the carriers' own sign, and leave the Fermi level within 0.5 eV of the gap. At 600 and 900 K its coefficient is under 100 μV/K in size, so the carriers' own conduction of heat would leave a poor thermoelectric."]}, "run_times": {"this_property": ["r²SCAN single point (24 atoms, 18 k-points): 12 s on 4 vCPUs (AMD EPYC).", "r²SCAN single point (24 atoms, 64 k-points): 17 s on 16 vCPUs (AMD EPYC).", "r²SCAN single point with band energies (24 atoms, 18 k-points, bands at 54 k-points): 17 s on 16 vCPUs (AMD EPYC).", "r²SCAN single point with band energies (24 atoms, 18 k-points, bands at 4 k-points): 19 s on 4 vCPUs (AMD EPYC).", "r²SCAN+SOC single point with band energies, 5 runs (24 atoms, 18 k-points): from 17 s (bands at 5 k-points) to 82 s (bands at 32 k-points) on 16 vCPUs, summing to 3.1 min.", "Gaussian-process model of a hybrid's correction to the bands, 3 runs: 1 s each on 4 vCPUs (AMD EPYC), summing to 3 s.", "HSE06+SOC single point with band energies, 2 runs (24 atoms, 8 k-points, light settings): 3.5 min (bands at 12 k-points) and 4.7 min (bands at 18 k-points) on 32 vCPUs (Intel Xeon).", "r²SCAN+SOC single point with band energies, 3 runs (24 atoms, 18 k-points, bands at 93 k-points): 2.0 to 3.2 min each on 16 vCPUs (Intel Xeon), summing to 7.6 min.", "BoltzTraP2, band interpolation and Boltzmann transport, 3 runs (24 atoms, 33 bands): from 23 s (369 irreducible k-points) to 28 s (199 irreducible k-points) on 4 vCPUs (AMD EPYC), summing to 78 s.", "Together these used 7.5 vCPU-hours."]}}